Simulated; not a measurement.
{"formula": "La2Ir4Ga3Al", "space_group": "P-4m2", "property": "optical response and colour of a metal", "method": {"name": "r²SCAN", "program": "dft", "known_error": "In our tests on 21 metals, its reflectance near 633 nm missed the measured one by 4 percentage points in the median, but by 19 to 28 in copper, TiN and AuAl₂, and in an earlier test by 38 in VN."}, "notes": ["The spectrum is that of independent particles, without local fields or spin–orbit coupling. The free electrons' damping isn't calculated, but taken as 0.1 eV. The transitions between bands are smeared by 0.1 eV, and their lifetimes, which would smooth peaks and dips, are left out.", "A reflectance is a flat surface's at normal incidence, and the colour is that of its mirror reflection in daylight. They and ε are means over polarisations. The film is free-standing and has that mean ε, and the sunlight is AM1.5G. The sphere is far smaller than the wavelength, and a value for a range is a mean over photon energy.", "r²SCAN misplaces the f levels of La, so the transitions from or to them are unreliable.", "The lowest plasmon is taken as the first energy at which ε₁ rises through zero with an ε₂ under 2, or under 5 if that zero is sharp. The strongest peak of energy loss can lie far higher. Over 8 eV ε₁ often grazes zero, so the plasmon can be many eV wide, and another zero could have counted. Its energy hasn't been tested against measurement."], "values": {"unscreened_plasma_energy_of_free_electrons_eV": 3.79, "least_unscreened_plasma_energy_over_polarisations_eV": 3.3, "polarisation_of_plasmon_and_onset": "across c", "lowest_plasmon_eV": 14.14, "interband_onset_eV": null, "reflectance_percent": {"450 nm": 56, "550 nm": 53, "633 nm": 54, "650 nm": 54}, "permittivity_at_633_nm": {"ε1": 2.7, "ε2": 24}, "interband_ε2": {"0.5 eV": 52, "0.75 eV": 39, "1 eV": 21, "1.25 eV": 22, "1.5 eV": 27, "2 eV": 23, "3 eV": 15, "5 eV": 6.9}, "colour_CIELAB": {"L*": 78, "a*": 1, "b*": -2, "C*": 3}, "sunlight_absorbed_by_an_opaque_piece_percent": 43, "daylight_through_a_10_nm_film_percent": 20, "width_of_hyperbolic_range_eV": 0.0, "absorption_of_a_small_sphere_in_water_um2_per_um3": {"400 to 700 nm": 13, "700 to 1350 nm": 5.2}, "mean_interband_ε2_from_800_to_2500_nm": 30}, "structure": {"cell": {"a": 4.286, "c": 10.291}, "sites": [["La", "2g", 0, 0.5, 0.2384], ["Ir", "1a", 0, 0, 0], ["Ir", "1b", 0.5, 0.5, 0], ["Ir", "2g", 0, 0.5, 0.6305], ["Ga", "1c", 0.5, 0.5, 0.5], ["Ga", "2g", 0, 0.5, 0.8764], ["Al", "1d", 0, 0, 0.5]], "relaxed_in": "r²SCAN", "starting_structure": "a calculated one from the Alexandria database"}, "ground_state": {"method": "r²SCAN", "program": "dft", "energy_above_hull_meV_per_atom": 17, "magnetic_order": "none"}, "notes_on_the_results": {"notes": ["The free electrons' plasma energy is 3.79 eV (4.0 across c and 3.3 along c). The plasmon is given for light polarised across c, where the crystal conducts best. That polarisation's ε₁ first rises through zero at 0.94 eV, but with an ε₂ of 16 that is too damped to count as a plasmon. The lowest zero that is sharp, or has little loss, is the plasmon at 14.14 eV.", "Up to 8 eV, the mean ε₂ of the transitions between bands has a local peak of 27 at 1.6 eV. For light polarised across c, the ε₂ of the transitions between bands is already over 1 at 0.3 eV, the lowest energy that is looked at, so no onset is given. A clear window, in which it stays under 1 just above the plasmon, is looked for only where the plasmon lies under 5 eV.", "At 633 nm, by axis, ε is 1.3 + 27i across c and 5.3 + 17i along c. Depending on the polarisation, it reflects 58% across c and 47% along c, a contrast of 10 points by the unrounded values.", "The absorption of a small sphere of it in water has no strong, clear peak between 0.5 and 5 eV, but rises to 69 μm² per μm³ by 5 eV. The sphere's plasmon needs ε₁ near −3.5 and a small ε₂.", "From 6.76 eV to 7.97 eV, ε₁ is negative for one polarisation and positive for another, and that is the widest of several such stretches. But to count as hyperbolic it has to be larger in size than ε₂ in both, and no such range is 0.05 eV wide. Within that stretch it comes nearest at 7.11 eV, where ε is 0.99 + 5.1i across c and −0.90 + 4.6i along c."]}, "run_times": {"this_property": ["r²SCAN single point with independent-particle optics (10 atoms, 294 k-points, 147-point k-mesh for the optics, 171 bands, k·p interpolation between the k-points): 90 s on 4 vCPUs (AMD EPYC)."]}}